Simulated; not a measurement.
{"film": "amorphous In–Ga–Zn oxide (In:Ga:Zn = 5:1:3)", "defect": "one added H", "series": "Added H atoms in amorphous In–Ga–Zn oxide (In:Ga:Zn = 5:1:3), from site to site", "method": "Plane-wave PAW DFT in our DFT code, at the one k-point (¼, ¼, ¼) and at the film's own fixed lattice. r²SCAN found the structures, with the middle of a smooth cutoff at 330 eV in the searches and then at 540 eV. HSE06, DD-PBE0 and HISS are single points at those structures, at 510 eV. DD-PBE0 has 1/ε∞ = 0.255 of exact exchange, by the film's calculated ε∞, and HISS is a double range-separated hybrid. An even number of electrons was relaxed without spin, and then tested for a lower magnetic state in r²SCAN, but in the hybrids only at saddles with a narrow gap. \"HSE06, relaxed\" is no single point, but has each structure converged again in HSE06. At each charge DFT relaxed starting structures about the site, and for a full shell that stayed there a learned potential proposed more. The lowest form at the site was taken, which needn't be the lowest in the cell. Where hops were searched, it then settled, step by step, into any lower minimum that it reaches with its electrons kept, either over less than 0.2 eV or, if that minimum is no hop away, by a way no higher than its lowest hop. Values are for the settled form unless they say otherwise. H was searched throughout one sphere, of radius 3.5 Å about an O, so its forms lie at different places. At +1 it's a hydroxyl. At −1 it was searched as H⁻ on metal, and separately as a hydroxyl beside two electrons that metals trap within 4.2 Å of the H, and a level takes the lower of those in each method unless it says otherwise. That second search mostly began by drawing two metals together as the O between them made way. It had no learned potential, hops or settling, so how fast its form arises is unknown, and charge 0 wasn't started from it. A formation energy has the Fermi level at the conduction edge, counts O from ½O₂ and H from ½H₂ at rest, and has Kumagai and Oba's correction for a charge's images. A level (q/q′) is the Fermi level at which those charges tie. Levels are counted from the same method's conduction edge in the perfect cell, with its atoms at rest, so a negative one is in the gap and a positive one in the band. That edge is at Γ, from a 2×2×2 mesh. Electrons that spread over more than a quarter of the atoms are the band's, and give no value. Atoms' shares and charges, lengths and harmonic wavenumbers are r²SCAN's. A free energy adds the ideal gas and three modes for each atom that comes or goes, and no other change in the film's vibrations or edges. To see whether the glass itself had relaxed, each full shell's form was undone, with any missing O put back in the best of up to 25 holes. A form one hop away wasn't, and may include such a gain. It's the end of one of the lowest few hops, and others may end lower. In, Ga and Zn count as bonded to O within 2.65, 2.35 and 2.5 Å, and to H within 2.45, 2.2 and 2.25. A bond to O is broken or made if it passes that by 0.15 Å on both sides. Coordinates are in Å from the O, the vacant site, the H or the middle of two H.", "film's_making": "The film is modelled by 6 cubic, periodic and stoichiometric cells of 168 atoms, with no surface and no hydrogen of their own. A learned potential cooled each from a melt, at 10 K/ps from 1,900 to 700 K, at no pressure. 2 more of this film's cells were dropped for beginning to crystallise. r²SCAN relaxed the cells to zero pressure, though a cube keeps a shear stress of about 1 GPa, and aged them: it put a vacancy (neutral, and +2) or a proton at each O, or a hydride beside each metal atom, relaxed, undid that and relaxed again, and kept any form that was over 0.04 eV lower with no O–O or metal–metal bond. A wider search can still find lower ones. A sputtered or ALD film isn't made so, and its structure may differ.", "known_errors": "At 34 sites r²SCAN's search was repeated with twice the effort and another seed. Of their 60 forms, 49 kept their energy within 0.05 eV. Seven came out lower, by up to 0.4 eV (about 30% of r²SCAN's gap), and four higher, by up to 0.75. Forms in five compositions were relaxed again in cells eight times as large, in r²SCAN at the lower cutoff and with no new search. Some bare vacancies then gave their electrons to the band, and fell by 0.4 to 1.5 eV (30% of r²SCAN's gap or more), so the small cell can hold forms that a film wouldn't. They were all three neutral ones whose filled level lay within 0.3 eV of the conduction edge, three of 13 from there to 0.7, and seven of nine at +1 within 0.6, but none of 13 deeper forms. With electrons kept at the defect, 39 levels moved by 0.05 eV (root mean square; 4% of that gap), and 81 formation energies by 0.06, but 20 others, in which more than five atoms move over 0.5 Å, by 0.18 (15%). At the same structures, 16 r²SCAN levels differed in VASP by 0.04 eV, and 40 formation energies by 0.07 (root mean squares; 3 and 5% of the gap). From each method's conduction edge, 29 levels lay on average 0.57 eV higher in r²SCAN than in the RPA with G₀W₀'s edge, and 0.40 higher in HSE06 (19 and 14% of G₀W₀'s gap). DD-PBE0's and HISS's differed from the RPA's by 2 and 5% of it (root mean squares), though their gaps are 17% wider. Those tests were made before the hydroxyl was searched at −1. With about twice the starts its energy stayed within 0.05 eV at 17 of 24 sites, fell at six, by up to 0.3 eV (about 25% of r²SCAN's gap), and rose at one, by 0.4. A site then also starts from the whole cell's other minima, which lowered about one in eight, by a median of 0.3 eV and up to 1.2. Others may be missed by as much. In cells eight times as large, 20 forms with two electrons trapped beside one H were relaxed again too. Five of the nine whose filled level lay over r²SCAN's conduction edge or within 0.3 eV of it gave them to the band, but none of 11 deeper ones. With their electrons kept, their levels moved by 0.05 eV (root mean square; 3% of r²SCAN's gap). With the hydroxyl, 13 r²SCAN levels differed in VASP by 0.02 eV (2% of the gap), and 11 lay on average 0.57 eV over the RPA's, HSE06's 0.36 over, DD-PBE0's 0.04 under and HISS's 0.06 over (19, 12, 1 and 2% of G₀W₀'s gap). The correction for images puts its whole charge at the H, which by a model of two point charges lowers its level by about 0.02 eV.", "lab_check": "We found no measured thermodynamic level or formation energy of this defect in an amorphous film, so those and their trends with composition are unchecked. r²SCAN and HSE06 make H a shallow donor in crystalline ZnO, In₂O₃ and β-Ga₂O₃, as H or muonium is observed to be, while DD-PBE0 and HISS put its (+1/−1) level 0.3 eV under β-Ga₂O₃'s conduction edge. In dense amorphous InGaZnO₄ each method makes the lowest H⁺ stabler than the lowest H⁻ up to the conduction edge, in all eight cells, and in HSE06 no neutral atom was stable at any of 58 sites, as measured carriers and muons imply. A hydroxyl beside two trapped electrons, which was searched after that check, is stabler than the cell's lowest H⁺ at the edge in one of them in DD-PBE0 and HISS, and in none in r²SCAN or HSE06. With no bar set, H⁻'s filled level there (at the 50 or so sites where it stood out from the valence band) was on average 27% shallower in HSE06 than a measured state that grows with H but may be OH's, and 3 to 6% deeper in HISS and DD-PBE0. Five of hydrogen's harmonic wavenumbers in crystalline ZnO and In₂O₃ were 5.3% from measured ones in r²SCAN (root mean square, with the stretches' anharmonicity taken out), which just misses our bar of 5%. HSE06's gap of amorphous InGaZnO₄ is 21% under measured ones, and DD-PBE0's and HISS's are 8 to 9% over.", "cell": {"atoms": "In40 Ga8 Zn24 O96", "side_Å": 12.96, "film's_density_g/cm³": 6.31}, "site": "cell 3, site 125, an O that was chosen at random, apart from its cell's others", "cell's_gap_eV": {"r²SCAN": 0.97, "HSE06": 2.04, "DD-PBE0": 2.78, "HISS": 2.94, "HSE06, relaxed": 2.08}, "calculated_static_permittivity_in_the_correction": 14.3, "charges": [{"charge": "+1", "starting_structures": "58, of which 7 went to another place or bonding", "hydrogen_is": "a hydroxyl", "hydrogen": [{"nearest_O_Å": 1.001, "next_O_Å": 1.71, "between_those_O_Å": 2.7, "nearest_O's_metals": "Ga at 1.96 Å (4 O), In at 2.27 Å (6 O), In at 2.30 Å (6 O)", "Bader_charge_e": 0.62}], "from_the_chosen_site_Å": 3.07, "film's_change": {"furthest_move": "Zn by 0.83 Å", "move_over_0.5_Å": "1 Zn", "bonds_broken": "1 Zn–O", "bonds_made": "1 Zn–O"}, "atoms_within_3.5_Å_xyz": "H 0.00 0.00 0.00; O 0.32 0.87 0.38; O -0.24 -1.57 -0.63; Zn 0.12 -0.63 -2.30; Ga -0.29 2.60 -0.31; In -0.37 0.66 2.52; In 2.42 1.23 -0.49; O -2.24 1.02 1.46; O 2.69 -1.10 -0.34; O 1.41 0.93 -2.44; In -0.65 -2.81 1.11; O -1.43 -1.34 2.42; O 1.54 -0.19 2.79; O -1.14 2.39 -1.89; In 1.46 -2.79 -1.13; In -3.08 -0.85 1.11; O -3.23 -0.70 -1.04; O 1.43 3.13 -0.55", "H's_wavenumbers_cm⁻¹": [2995, 1162, 961], "formation_energy_eV": {"r²SCAN": -1.09, "HSE06": -1.0, "DD-PBE0": -0.69, "HISS": -0.74, "HSE06, relaxed": -0.94}, "of_which_the_images'_correction_in_r²SCAN_eV": 0.1, "to_add_for_a_free_energy_eV": {"for its H, against 0.05 bar of H₂": {"100 °C": 0.44}}}, {"charge": "0", "searched_without": "any start from the hydroxyl beside trapped electrons, which with one electron may be a form too, and the lowest", "starting_structures": "2, of which 1 trapped their charge elsewhere in the film and 1 gave electrons to the conduction band", "no_form": "r²SCAN found none here, and the hybrids weren't tried."}, {"charge": "−1", "searched_as": "H⁻ on metal", "starting_structures": "45, of which 7 went to another place or bonding and 11 gave electrons to the conduction band", "hydrogen_is": "H on metal", "hydrogen": [{"nearest_O_Å": 2.452, "its_metals": "In at 2.00 Å (5 O), In at 2.05 Å (5 O), In at 2.29 Å (5 O)", "Bader_charge_e": -0.47}], "from_the_chosen_site_Å": 2.93, "film's_change": {"furthest_move": "O by 1.53 Å", "move_over_0.5_Å": "2 O", "bonds_broken": "1 In–O", "bonds_made": "2 In–O and 1 Zn–O"}, "atoms_within_3.5_Å_xyz": "H 0.00 0.00 0.00; In 0.88 -0.35 -1.76; In 1.30 0.71 1.42; In -0.41 -2.14 0.70; O -2.19 -0.92 0.60; O 2.00 1.32 -0.70; O 1.40 -1.43 1.56; Zn -2.51 1.02 0.58; O -0.12 -2.36 -1.53; O -1.12 -0.09 -2.63; O -1.77 2.14 -0.83; O 2.72 -1.27 -1.28; O 0.26 0.53 3.32; Ga -1.53 1.68 -2.57; O 1.11 2.84 1.67", "H's_wavenumbers_cm⁻¹": [1064, 1001, 739], "highest_filled_Kohn–Sham_level_with_over_8%_on_H,_where_near_or_over_the_valence_edge_eV": {"r²SCAN": -0.96, "HSE06": -1.87, "DD-PBE0": -2.6, "HISS": -2.66, "HSE06, relaxed": -1.91}, "formation_energy_eV": {"r²SCAN": 1.59, "HSE06": 1.56, "DD-PBE0": 1.23, "HISS": 1.35, "HSE06, relaxed": 1.52}, "of_which_the_images'_correction_in_r²SCAN_eV": 0.07, "to_add_for_a_free_energy_eV": {"for its H, against 0.05 bar of H₂": {"100 °C": 0.29}}}, {"charge": "−1", "searched_as": "a hydroxyl beside two trapped electrons", "starting_structures": "96, of which 63 gave electrons to the conduction band, 8 trapped their charge elsewhere in the film and 6 went to another place or bonding", "hydrogen_is": "a hydroxyl", "hydrogen": [{"nearest_O_Å": 1.015, "next_O_Å": 1.51, "between_those_O_Å": 2.52, "nearest_O's_metals": "Zn at 2.06 Å (5 O), In at 2.17 Å (6 O), In at 2.39 Å (5 O)", "Bader_charge_e": 0.62}], "trapped_electrons": {"of_the_highest_filled_level": "In with 4 O has 18% (and gains 0.57 e), In with 5 O has 12% (and gains 0.37 e)", "closest_of_those_metals": "In–In at 3.11 Å, against 3.84 in the perfect film"}, "from_the_chosen_site_Å": 3.01, "film's_change": {"furthest_move": "O by 2.06 Å", "move_over_0.5_Å": "1 O and 1 In", "bonds_broken": "2 In–O", "bonds_made": "2 In–O and 1 Zn–O"}, "atoms_within_3.5_Å_xyz": "H 0.00 0.00 0.00; O -0.27 -0.31 0.93; O 0.44 0.52 -1.35; Zn 0.20 -2.30 0.69; In 1.39 0.20 2.22; O 1.94 -1.83 -0.34; In -1.43 1.43 -1.82; In 1.59 2.15 -0.52; In -2.66 -0.25 0.79; O -2.37 -0.54 -1.52; In 1.57 -0.99 -2.23; O 0.94 2.30 1.72; O 2.86 0.70 0.74; In -1.19 2.41 1.46; O -1.97 -2.31 0.76; O -0.46 3.03 -0.69; O 1.32 -2.04 2.36", "H's_wavenumbers_cm⁻¹": [2688, 1193, 1152], "trapped_electrons'_Kohn–Sham_level_eV": {"r²SCAN": 0.08, "HSE06": -0.34, "DD-PBE0": -0.99, "HISS": -0.69, "HSE06, relaxed": -0.58}, "formation_energy_eV": {"r²SCAN": 1.02, "HSE06": 0.96, "DD-PBE0": 0.67, "HISS": 0.98, "HSE06, relaxed": 0.91}, "of_which_the_images'_correction_in_r²SCAN_eV": 0.06, "to_add_for_a_free_energy_eV": {"for its H, against 0.05 bar of H₂": {"100 °C": 0.43}}, "relaxed_at_+1,_in_r²SCAN_at_the_lower_cutoff": {"over_the_form_given_at_+1_eV": 0.17, "film's_furthest_atom_from_its_first_place_Å": 0.35}}], "level_(+1/−1)_from_the_conduction_edge_eV": {"r²SCAN": 1.05, "HSE06": 0.98, "DD-PBE0": 0.68, "HISS": 0.86, "HSE06, relaxed": 0.92}, "that_level_with_each_form_at_−1_eV": {"searched as H⁻ on metal": {"r²SCAN": 1.34, "HSE06": 1.28, "DD-PBE0": 0.96, "HISS": 1.04, "HSE06, relaxed": 1.23}, "searched as a hydroxyl beside two trapped electrons": {"r²SCAN": 1.05, "HSE06": 0.98, "DD-PBE0": 0.68, "HISS": 0.86, "HSE06, relaxed": 0.92}}, "stable_charge_at_the_conduction_edge,_before_any_hop": {"r²SCAN": "+1", "HSE06": "+1", "DD-PBE0": "+1", "HISS": "+1", "HSE06, relaxed": "+1"}, "those_methods_agree_on_it": true, "notes": ["In the second form at −1, in r²SCAN, the highest filled level lies over the conduction edge or within 0.3 eV of it, so in a larger cell the band may take its electrons."], "note_on_the_runs": "A run of rough relaxations has up to four, with the time of all and the steps of the longest.", "run_times": ["rough r²SCAN relaxations of a search, in our DFT code, 30 runs (168 to 169 atoms): 79 to 820 s each on 8 vCPUs (AMD EPYC, Intel Xeon).", "relaxations with a learned potential, and not DFT, 2 runs (169 atoms): 7 s each on one shared H100.", "r²SCAN relaxation and single point, in our DFT code, 4 runs (168 to 169 atoms): 165 to 713 s each on 8 vCPUs (AMD EPYC, Intel Xeon).", "single points in HSE06, DD-PBE0, HISS, with the search for lower states, in our DFT code, 3 runs (169 atoms): 41 to 55 s each on one H100.", "HSE06 relaxation and single point, in our DFT code (169 atoms): 412 s on 16 vCPUs (AMD EPYC).", "r²SCAN force constants by finite differences, in our DFT code, 3 runs (169 atoms): 182 to 1,286 s each on 8 vCPUs (AMD EPYC, Intel Xeon).", "rough r²SCAN relaxations of a search, in our DFT code, 28 runs (168 to 169 atoms): 119 to 2,827 s each on 4 vCPUs (AMD EPYC, Intel Xeon).", "HSE06 relaxation and single point, in our DFT code, 2 runs (169 atoms): 23 to 30 s each on one H100.", "the molecule H₂ in each method, in our DFT code (2 atoms): 44 s on one H200.", "single points in HSE06, DD-PBE0, HISS, with the search for lower states, in our DFT code (168 atoms): 52 s on one H200.", "HSE06 relaxation and single point, in our DFT code (168 atoms): 21 s on one H200.", "single points in r²SCAN, HSE06, DD-PBE0, HISS, with the search for lower states, in our DFT code (168 atoms): 120 s on one H200.", "single points in HSE06, with the search for lower states, in our DFT code (168 atoms): 35 s on one H200."]}